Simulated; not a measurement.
{"material": "amorphous SiO₂/largely crystalline HfO₂ with an oxide layer of 50% B and 50% La", "family": "dipole layers between amorphous silica and largely crystalline hafnia", "design": {"dopant": "B", "codopant": "La", "share": 50}, "added_cations_1e14_per_cm2": {"B": 3.63, "La": 3.63}, "method": "Learned potentials made this structure. NEP89 quenched the two films, and PET-MAD relaxed them, and then, with every mass set to 25 u, melted the middle of the stack at 5000 K, held it at 3200 K for 4.5 ps, cooled it to 1400 K in 9 ps and then to 100 K, and relaxed it. r²SCAN at 500 eV (PAW, Γ point, dipole correction) then relaxed it for up to 12 steps, towards 0.12 eV/Å. Atoms tagged 0 stayed where the potentials put them, and those tagged 2 moved as one body. The undoped stacks' and crystalline oxides' values were calculated beforehand in the DFT code, with the same PAW files. A threshold shift is the vacuum step of a blank, which is the same stack with a layer of HfO₂, less this stack's.", "check_against_measurements": "This method missed its check: for six elements, differences between mean shifts were 0.32 V off, where 0.25 was allowed and predicting no change gives 0.44. That supports a large change's direction, and not its size. The other quantities are unchecked.", "limits": "There is no silicon channel, gate metal or fixed charge, and the layer was put at the interface by hand. The potentials have no explicit long-range electrostatics. PET-MAD's energies favour large dipoles more than r²SCAN's do, so it probably exaggerates differences between layers. The slab's free faces can set its gap. The melt's height is fixed by an assumed volume for each oxide, which the added thickness mostly repeats.", "note": "This is one small glass. Its step scatters from glass to glass by 0.6 to 1.2 V, depending on the layer, so only the mean of many is a prediction. A state's shares are as the DFT code divides it among the atoms, and another division would give other shares.", "zero_of_the_shifts": "The blank only adds HfO₂ to HfO₂, which should shift nothing, yet its vacuum step lies 0.26 ± 0.05 V from that of the stack with no layer, for an unknown cause. So the zero of these shifts is unsure by about that much, and those from the blank were mostly more negative than the measured ones.", "threshold_shift_of_all_cells_V": {"mean": -0.439, "standard_error": 0.071, "cells": 127, "mean_from_the_stack_with_no_layer": -0.179}, "r2SCAN": {"vacuum_step_hafnia_less_silica_eV": -1.597, "slab_gap_eV": 4.078, "highest_filled_state_shares": {"O": 0.95, "Si": 0.0, "Hf": 0.04, "La": 0.01, "B": 0.0}, "lowest_empty_state_shares": {"O": 0.39, "Si": 0.0, "Hf": 0.57, "La": 0.03, "B": 0.0}, "threshold_shift_V": -0.079, "largest_force_left_eV_per_angstrom": 0.248, "dopants": {"B": {"effective_coordination_number": 2.92, "oxygen_bond_angstrom": 1.369, "share_of_its_oxygens_on_Si": 0.3, "share_of_its_oxygens_on_Hf": 0.5}, "La": {"effective_coordination_number": 5.07, "oxygen_bond_angstrom": 2.423, "share_of_its_oxygens_on_Si": 0.21, "share_of_its_oxygens_on_Hf": 0.79}}, "Si_O_Si_bridges": 44, "oxygens_on_one_Si": 8, "O_O_bonds": 0}, "structure_from_the_learned_potentials": {"cell_angstrom": [10.5, 10.5, 29.0], "elements": "O O O O Si O O Si Si Si O O Si O O O O Si Si O O O O O Si Si O Si O O O O O Si Si Si O Si Si Si Si O O O O O O Si O O O O O O O O O O Si Si Si O O Si O O Si O O O Si O O O Hf O O Hf O O O Hf O O Hf O Hf Hf O O O O Hf Hf Hf O O O Hf Hf O O O O O O O Hf Hf Hf Hf O O Hf Hf O O O O Hf O O Hf Hf O Hf O Hf O O O Hf O O O O O O Hf O O O O O O O O La O O O O La O B O B B O O La O B La", "tags": "01001011111001110110111010011010100000000111001001101010000100000110111021211212122221222112111221122222221111111222111112112112121212122222121111111111111111111111", "positions_angstrom": [[6.782, 2.084, 7.414], [8.622, 8.861, 10.632], [2.41, 1.189, 8.211], [6.141, 0.869, 5.174], [10.278, 6.289, 12.121], [6.708, 7.78, 6.442], [5.258, 7.006, 11.992], [9.036, 2.436, 11.057], [10.28, 4.647, 9.604], [5.989, 9.308, 13.541], [2.542, 3.142, 12.078], [4.824, 8.987, 5.295], [7.979, 6.825, 6.86], [4.954, 2.035, 11.949], [4.763, 6.2, 9.595], [10.263, 5.99, 10.554], [10.348, 5.186, 8.096], [2.495, 0.369, 9.609], [7.814, 7.874, 9.611], [9.706, 1.882, 7.816], [1.551, 1.173, 10.626], [5.009, 8.203, 14.223], [7.399, 6.472, 10.408], [5.014, 4.557, 7.611], [5.23, 0.686, 11.05], [10.426, 5.354, 6.48], [1.465, 5.712, 6.028], [1.298, 2.675, 11.159], [2.069, 9.348, 9.281], [2.702, 5.34, 8.306], [1.102, 3.753, 9.955], [10.083, 3.88, 5.924], [9.015, 3.714, 10.016], [9.359, 0.531, 8.65], [7.016, 2.098, 5.801], [4.957, 0.007, 5.902], [5.346, 5.989, 5.352], [6.513, 0.741, 8.271], [1.21, 9.049, 7.934], [5.143, 7.518, 5.962], [9.977, 2.309, 6.27], [6.225, 8.364, 9.654], [10.406, 2.633, 11.981], [2.761, 6.005, 14.527], [9.336, 6.486, 5.985], [7.905, 10.429, 8.289], [3.901, 0.22, 10.318], [2.366, 6.455, 7.179], [0.948, 1.643, 5.935], [5.641, 10.061, 12.116], [6.211, 1.07, 9.826], [7.331, 5.355, 7.05], [9.859, 7.773, 12.565], [8.602, 1.874, 5.461], [4.115, 3.746, 10.075], [1.222, 7.476, 7.724], [6.362, 3.542, 5.401], [3.753, 7.246, 6.825], [2.174, 0.802, 6.615], [5.811, 6.982, 10.512], [5.979, 4.816, 6.33], [10.334, 9.829, 8.209], [5.356, 10.391, 7.5], [4.13, 4.898, 8.927], [1.809, 9.721, 6.587], [9.327, 5.251, 12.966], [4.098, 3.417, 11.687], [3.577, 0.885, 5.794], [9.286, 1.078, 10.17], [4.738, 4.448, 12.722], [8.734, 8.898, 12.261], [8.545, 7.534, 8.18], [7.633, 5.641, 22.0], [0.566, 2.387, 16.219], [2.381, 6.76, 22.296], [9.432, 9.348, 19.505], [0.525, 0.94, 18.299], [9.383, 1.509, 22.297], [3.285, 0.618, 17.297], [7.63, 8.167, 21.807], [3.814, 3.312, 18.583], [4.131, 4.177, 23.396], [4.123, 2.92, 21.813], [5.881, 8.133, 23.759], [2.38, 1.512, 22.298], [9.19, 1.476, 20.222], [5.883, 6.759, 22.291], [4.13, 9.426, 23.394], [2.384, 5.326, 23.826], [4.515, 8.388, 17.299], [7.6, 7.333, 17.701], [0.628, 8.167, 21.81], [7.652, 10.325, 19.806], [0.406, 2.449, 19.721], [4.287, 4.828, 19.832], [5.884, 5.325, 23.82], [0.629, 2.918, 21.815], [7.827, 0.4, 17.864], [10.086, 4.035, 16.693], [5.882, 1.509, 22.296], [9.382, 2.882, 23.768], [2.379, 8.134, 23.766], [5.881, 0.073, 23.823], [2.382, 0.075, 23.824], [4.131, 0.394, 22.004], [7.631, 2.917, 21.812], [9.502, 6.777, 20.1], [9.504, 0.924, 16.927], [5.077, 4.047, 16.88], [0.5, 5.594, 19.549], [5.819, 7.423, 18.493], [3.363, 3.476, 16.053], [8.888, 2.84, 17.766], [0.631, 9.422, 23.395], [7.632, 9.422, 23.393], [9.382, 0.072, 23.824], [6.279, 4.158, 18.867], [4.392, 5.828, 18.038], [5.63, 6.418, 20.217], [7.732, 3.115, 19.628], [10.161, 5.838, 17.626], [7.632, 0.392, 22.006], [2.437, 2.351, 17.329], [4.689, 6.213, 13.774], [9.38, 8.13, 23.762], [9.435, 7.752, 18.245], [9.602, 4.103, 20.006], [7.633, 4.175, 23.393], [6.471, 1.53, 20.056], [9.38, 5.324, 23.822], [5.479, 5.371, 15.389], [0.632, 4.174, 23.399], [2.452, 5.678, 20.155], [5.88, 2.885, 23.764], [1.035, 8.027, 15.639], [0.632, 0.391, 22.005], [0.633, 5.639, 22.006], [2.38, 2.884, 23.769], [9.383, 6.758, 22.293], [4.123, 8.169, 21.81], [1.102, 3.811, 18.369], [4.13, 5.643, 22.005], [6.128, 9.24, 19.277], [8.878, 1.015, 14.93], [6.134, 0.044, 14.606], [7.799, 2.385, 12.045], [6.053, 2.444, 16.273], [1.298, 9.694, 19.744], [0.498, 5.099, 14.737], [9.877, 9.308, 16.766], [7.409, 8.554, 13.135], [0.18, 10.008, 14.653], [6.836, 2.328, 14.026], [1.287, 6.05, 12.697], [9.693, 4.807, 14.178], [8.889, 4.127, 15.028], [1.547, 5.733, 13.989], [9.575, 0.15, 14.125], [2.098, 1.49, 20.222], [1.139, 7.638, 18.664], [5.441, 0.123, 16.962], [9.202, 10.349, 12.841], [0.227, 9.063, 15.662], [2.725, 7.138, 16.818]]}, "structure_after_r2SCAN": {"cell_angstrom": [10.5, 10.5, 29.0], "elements": "O O O O Si O O Si Si Si O O Si O O O O Si Si O O O O O Si Si O Si O O O O O Si Si Si O Si Si Si Si O O O O O O Si O O O O O O O O O O Si Si Si O O Si O O Si O O O Si O O O Hf O O Hf O O O Hf O O Hf O Hf Hf O O O O Hf Hf Hf O O O Hf Hf O O O O O O O Hf Hf Hf Hf O O Hf Hf O O O O Hf O O Hf Hf O Hf O Hf O O O Hf O O O O O O Hf O O O O O O O O La O O O O La O B O B B O O La O B La", "tags": "01001011111001110110111010011010100000000111001001101010000100000110111021211212122221222112111221122222221111111222111112112112121212122222121111111111111111111111", "positions_angstrom": [[6.782, 2.084, 7.414], [8.663, 8.901, 10.595], [2.41, 1.189, 8.211], [6.141, 0.869, 5.174], [10.618, 6.505, 11.998], [6.708, 7.78, 6.442], [5.387, 7.14, 11.903], [9.111, 2.488, 11.04], [10.384, 4.71, 9.616], [6.189, 9.388, 13.587], [2.6, 3.24, 12.104], [4.824, 8.987, 5.295], [7.979, 6.825, 6.86], [4.933, 1.998, 11.915], [4.768, 6.195, 9.601], [10.501, 6.122, 10.455], [10.348, 5.186, 8.096], [2.547, 0.358, 9.61], [7.854, 7.913, 9.593], [9.706, 1.882, 7.816], [1.688, 1.213, 10.663], [5.23, 8.221, 14.238], [7.443, 6.495, 10.354], [5.014, 4.557, 7.611], [5.264, 0.642, 11.051], [10.426, 5.354, 6.48], [1.465, 5.712, 6.028], [1.376, 2.706, 11.18], [2.061, 9.354, 9.283], [2.702, 5.34, 8.306], [1.176, 3.773, 9.969], [10.083, 3.88, 5.924], [9.111, 3.814, 10.066], [9.359, 0.531, 8.65], [7.016, 2.098, 5.801], [4.957, 0.007, 5.902], [5.346, 5.989, 5.352], [6.513, 0.741, 8.271], [1.21, 9.049, 7.934], [5.143, 7.518, 5.962], [9.977, 2.309, 6.27], [6.264, 8.389, 9.566], [10.476, 2.624, 11.982], [3.188, 6.104, 14.37], [9.336, 6.486, 5.985], [7.905, 10.429, 8.289], [3.961, 0.118, 10.298], [2.366, 6.455, 7.179], [0.948, 1.643, 5.935], [5.745, 10.077, 12.15], [6.225, 1.073, 9.825], [7.331, 5.355, 7.05], [10.1, 7.952, 12.459], [8.602, 1.874, 5.461], [4.121, 3.705, 10.023], [1.222, 7.476, 7.724], [6.362, 3.542, 5.401], [3.753, 7.246, 6.825], [2.174, 0.802, 6.615], [5.867, 7.012, 10.408], [5.979, 4.816, 6.33], [10.334, 9.829, 8.209], [5.356, 10.391, 7.5], [4.13, 4.898, 8.927], [1.809, 9.721, 6.587], [9.719, 5.418, 12.83], [4.15, 3.408, 11.632], [3.577, 0.885, 5.794], [9.328, 1.126, 10.152], [4.918, 4.462, 12.55], [8.887, 9.0, 12.209], [8.545, 7.534, 8.18], [8.38, 6.025, 21.633], [1.294, 2.704, 15.889], [3.128, 7.144, 21.93], [10.242, 9.685, 19.144], [1.204, 1.31, 17.955], [10.13, 1.892, 21.931], [3.778, 0.669, 17.463], [8.378, 8.551, 21.441], [4.468, 3.68, 18.247], [4.878, 4.56, 23.03], [4.87, 3.303, 21.446], [6.629, 8.516, 23.392], [3.128, 1.895, 21.931], [9.894, 1.81, 19.888], [6.631, 7.142, 21.924], [4.878, 9.809, 23.028], [3.131, 5.71, 23.459], [5.391, 8.812, 17.023], [8.413, 7.654, 17.329], [1.376, 8.55, 21.443], [8.49, 10.578, 19.541], [1.081, 2.81, 19.369], [4.995, 5.256, 19.47], [6.632, 5.708, 23.453], [1.377, 3.301, 21.448], [8.582, 0.665, 17.597], [10.827, 4.351, 16.422], [6.63, 1.893, 21.929], [10.13, 3.265, 23.401], [3.126, 8.517, 23.399], [6.629, 0.457, 23.456], [3.13, 0.459, 23.457], [4.878, 0.778, 21.637], [8.378, 3.3, 21.445], [10.288, 7.159, 19.734], [10.145, 1.265, 16.546], [5.798, 4.215, 16.679], [1.235, 5.944, 19.197], [6.642, 7.73, 18.118], [4.364, 3.083, 15.735], [9.643, 3.133, 17.517], [1.379, 9.806, 23.028], [8.38, 9.805, 23.026], [10.13, 0.455, 23.458], [6.949, 4.488, 18.595], [5.162, 6.179, 17.616], [6.371, 6.777, 19.857], [8.436, 3.414, 19.262], [10.92, 6.184, 17.305], [8.38, 0.776, 21.639], [3.112, 2.496, 17.125], [5.077, 6.206, 13.588], [10.128, 8.514, 23.396], [10.25, 8.137, 17.85], [10.326, 4.468, 19.666], [8.381, 4.559, 23.026], [7.197, 1.826, 19.675], [10.128, 5.708, 23.455], [6.123, 5.26, 14.969], [1.38, 4.557, 23.032], [3.188, 6.136, 19.796], [6.628, 3.268, 23.397], [1.84, 8.617, 15.083], [1.38, 0.774, 21.638], [1.381, 6.023, 21.639], [3.128, 3.267, 23.403], [10.131, 7.142, 21.926], [4.87, 8.553, 21.443], [1.851, 4.129, 18.025], [4.878, 6.027, 21.638], [6.939, 9.512, 19.018], [9.244, 1.337, 14.673], [6.367, 0.146, 14.616], [7.84, 2.461, 11.979], [6.968, 2.702, 16.274], [2.227, 10.109, 19.248], [0.929, 5.356, 14.538], [10.615, 9.668, 16.358], [7.61, 8.644, 13.152], [0.657, 10.522, 14.247], [6.86, 2.507, 13.926], [1.668, 6.372, 12.535], [10.087, 5.031, 14.056], [9.362, 4.392, 14.971], [1.961, 5.968, 13.797], [9.9, 0.48, 13.841], [2.832, 1.932, 19.839], [1.924, 8.067, 18.165], [6.126, 0.544, 17.073], [9.35, 10.471, 12.693], [0.908, 9.539, 15.192], [3.537, 7.786, 16.317]]}, "run_times": ["melt and quench of 2 cells with the learned potential PET-MAD, 64 runs (164 atoms): 2,577 to 6,967 s each on 4 vCPUs (AMD EPYC, Intel Xeon).", "r²SCAN relaxation, 128 runs (164 atoms): 108 to 1,309 s each on 16 vCPUs (AMD EPYC, Intel Xeon).", "HSE06 single point, 4 runs (164 atoms): 462 to 639 s each on 16 vCPUs (AMD EPYC)."]}